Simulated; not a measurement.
{"film": "amorphous MgAl₂O₄", "guest": "Cs", "method": "Plane-wave PAW DFT in our DFT code, at Γ, in fixed periodic cells with one added atom of the guest. Many starts were proposed by a learned potential, and r²SCAN found every structure here, with a cutoff of 330 eV, coarse grids and a held total spin. Energies are single points at those structures, with a free spin and the program's search for lower electronic states, in r²SCAN, r²SCAN+rVV10 and PBEsol at 570 eV, and in HSE06 and DD-PBE0 at 510 eV. (The cutoffs are smooth, and the program's warnings quote their upper ends, 10% higher.) Another method may prefer another site, spin or path than r²SCAN's. DD-PBE0 is PBE0 with 1/ε∞ of exact exchange, here 0.36. A full shell with a wide gap was tested for a magnetic state only in r²SCAN. There is no spin–orbit coupling, and no thermal or zero-point term. A cell's highest filled and lowest empty Kohn–Sham levels are given where they lie at the guest, shifted for its images, which can put them outside the gap.", "cells": "The film is modelled by 6 periodic cells, with no surface, which were chosen from 8 for a low energy and a wide gap. First the learned potential PET-MAD-S 1.6 quenched them from the melt at a median rate of about 60 K/ps, with springs to keep hot anions from pairing. r²SCAN, in an earlier build of our DFT code, then aged each by keeping whichever of over 100 local disturbances lowered it, and r²SCAN+rVV10 relaxed it to zero stress. This record uses 2 of them.", "check_against_measurements": "We found no measured energy of solution or charge level to check these against. Ten ions' bonds in silica, two silicate glasses and As₂Se₃ were a mean of 3.7% from those in X-ray absorption, and mostly too long, which missed our mark of 3%. The measured ions have compensating charges nearby, which these lack, and six are in a glass of another composition.", "known_errors": "Cells scatter by a median 0.14 eV, and in 10 trials another seed's first search moved the stablest energy by a mean of 0.15 eV (each about 6% of a typical one), and at worst by 0.65 eV. In cells four times as large, 9 energies at charge +1 moved by a mean of 0.02 eV (about 1%), 16 at +2 by 0.10 eV (2%), and 10 at higher charges by 0.25 eV (5%), and at worst by 0.53 eV. About a tenth of charged sites have a potential that is centred away from the guest, and can be further off. VASP's r²SCAN, at the same structures, differed from 21 energies of solution by a mean of 0.04 eV (1.5%). A search twice as hard found a site over 0.1 eV lower for 16 of 81 charges, and ended that much higher for 3. Real films have rarer and deeper sites, and other defects, than a few small cells do, and their density may differ.", "film_alone": {"atoms_in_a_cell": {"Al": 30, "Mg": 15, "O": 60}, "density_g_per_cm3": 3.11, "r²SCAN_permittivity_at_Γ_as_a_median_of_three_cells": {"static": 8.49, "optical": 2.79}, "gap_at_Γ_eV": {"r²SCAN": 4.29, "r²SCAN+rVV10": 4.22, "PBEsol": 3.54, "HSE06": 5.33, "DD-PBE0": 7.17}}, "definitions": "An energy of solution is that of moving one atom from its own crystal (bcc Cs, relaxed in each semilocal method on a dense mesh), or from the vacuum, to the lowest site found in a cell. Any electrons go to or from the middle of that method's gap. A real contact sets another Fermi level, and each eV higher adds the charge × 1 eV, so a negative energy needn't mean that the metal dissolves. A charge is the whole cell's, and needn't be the guest's oxidation state. Its images are corrected by Kumagai and Oba's scheme. Charges from 0 to +1 were tried. A learned potential relaxed over 100 starts in a cell, in its voids and its bonds, and at each charge r²SCAN relaxed the lowest few and some others. The guest replaces no atom, so a slow reaction with the film could end lower. A charge has values only if r²SCAN leaves no loose electron, hole or spin in the film in at least half of the cells, though the film's own bonds may take up or give a pair of electrons. A level under 0 or over the gap lies in a band. Two of the film's atoms count as bonded up to 0.33 Å over their covalent radii's sum, unless both are Si, Ge, B or P and they share two or more N, O or C neighbours. A bond is listed as broken or made only if their distance also changes by over 0.5 Å, and a metal's contacts with metals, Si or Ge aren't listed.", "stablest_charge_at_mid-gap": {"r²SCAN": "+1", "r²SCAN+rVV10": "+1", "PBEsol": "+1", "HSE06": "+1", "DD-PBE0": "+1"}, "its_mean_energy_of_solution_eV": {"from_its_crystal": {"r²SCAN": 0.37, "r²SCAN+rVV10": -0.05, "PBEsol": 0.08}, "from_the_free_atom": {"r²SCAN": -0.3, "r²SCAN+rVV10": -0.82, "PBEsol": -0.7, "HSE06": -0.35, "DD-PBE0": -0.75}}, "references'_moments_μB": {"the_free_atom": 1.0}, "methods_agree_on": {"the_sign_from_its_crystal": false, "the_sign_from_the_free_atom": true}, "by_charge": {"+1": {"mean_from_its_crystal_eV": {"r²SCAN": 0.37, "r²SCAN+rVV10": -0.05, "PBEsol": 0.08}, "mean_from_the_free_atom_eV": {"r²SCAN": -0.3, "r²SCAN+rVV10": -0.82, "PBEsol": -0.7, "HSE06": -0.35, "DD-PBE0": -0.75}, "r²SCAN_lowest_sites": {"cell 1": {"from_its_crystal_eV": 1.58, "charge_correction_in_that_eV": 0.19, "film's_bonds_changed": {"broken": {"Al–O": 2, "Mg–O": 5}, "made": {"Al–O": 1, "Mg–O": 7}}, "neighbours_Å": "O 2.73, O 2.74, O 2.78, O 2.79, O 2.80, O 2.90, O 2.94, O 2.96, O 3.32, O 3.57", "guest's_Bader_charge_e": 0.78, "cell's_moment_μB": 0, "atoms_within_3.6_Å_of_the_guest_xyz": "O -2.67 0.45 0.27; O 2.22 1.59 0.16; O -0.87 -1.99 -1.74; O -1.42 -1.86 1.52; O 0.62 -0.16 2.73; O 0.87 0.01 -2.76; O -0.51 2.67 -1.14; O 0.29 2.55 1.49; Al 0.97 2.89 -0.16; Al 0.68 -1.76 -2.47; Al 0.18 -2.02 2.37; Al -2.86 -1.16 0.85; Mg 1.78 1.61 2.18; O 2.95 -1.22 0.90; Mg -1.10 -3.15 -0.12; O 0.65 -3.14 0.99; Mg 2.23 1.34 -2.13; Mg -2.20 1.99 -1.79; O -2.02 0.35 -2.93"}, "cell 2": {"from_its_crystal_eV": -0.83, "charge_correction_in_that_eV": 0.32, "film's_bonds_changed": "none", "neighbours_Å": "O 2.77, O 2.80, O 2.84, O 2.91, O 2.96, O 2.97, O 3.02, O 3.10, O 3.10, Mg 3.16, O 3.28, O 3.51", "guest's_Bader_charge_e": 0.8, "cell's_moment_μB": 0, "atoms_within_3.6_Å_of_the_guest_xyz": "O 0.12 1.16 2.51; O 1.74 2.20 0.00; O -1.12 0.53 -2.56; O 0.15 -2.17 -1.92; O 0.94 -2.63 0.98; O -2.65 1.33 -0.15; O 1.56 0.68 -2.50; O 2.73 -1.30 -0.65; O -2.26 -0.96 1.90; Mg -3.11 -0.58 0.13; Al -1.14 -1.24 -2.72; Mg 2.03 1.64 1.91; Al -1.23 0.09 3.00; O -2.48 -1.56 -1.48; Al 2.50 -1.86 1.09; Al 0.58 -3.28 -0.62; Al -2.43 1.48 -1.88; Mg 1.90 -1.36 -2.52; Al 2.48 1.83 -1.60; O 3.20 -0.08 1.43"}}}}, "charges_with_no_value": {"0": "In r²SCAN an electron lies in the film, away from the guest, in most or all of the cells."}, "run_times": ["the guest's starting places, by geometry alone, 2 runs: 5 to 6 s each on 4 vCPUs (AMD EPYC 9755).", "relaxations with a learned potential, and not DFT, 8 runs (106 atoms): 5 to 27 s each on one shared H100.", "relaxations at each charge, in r²SCAN at the searches' cutoff, in our DFT code, 2 runs (106 atoms): 31 to 32 s each on one H100.", "single points in r²SCAN, then r²SCAN+rVV10, then PBEsol, with the search for lower states, in our DFT code, 4 runs (105 to 106 atoms): 49 to 97 s each on 8 vCPUs (AMD EPYC, AMD EPYC 9755).", "single points in HSE06, then DD-PBE0, with the search for lower states, in our DFT code, 2 runs (105 atoms): 14 to 19 s each on one H200.", "single points in HSE06, then DD-PBE0, with the search for lower states, in our DFT code, 2 runs (106 atoms): 14 to 20 s each on one H100.", "relaxations of the film with the guest taken out, in r²SCAN at the searches' cutoff, in our DFT code, 2 runs (105 atoms): 89 to 189 s each on 4 vCPUs (AMD EPYC 9755).", "single points in r²SCAN, with the search for lower states, in our DFT code (105 atoms): 62 s on 8 vCPUs (AMD EPYC 9755).", "the free atom in r²SCAN, in our DFT code (1 atoms): 30 s on 8 vCPUs (AMD EPYC).", "the free atom in r²SCAN+rVV10, in our DFT code (1 atoms): 37 s on 8 vCPUs (AMD EPYC).", "the free atom in PBEsol, in our DFT code (1 atoms): 22 s on 8 vCPUs (AMD EPYC).", "the free atom in HSE06, in our DFT code (1 atoms): 32 s on 8 vCPUs (AMD EPYC).", "the free atom in DD-PBE0, in our DFT code (1 atoms): 68 s on 8 vCPUs (Intel Xeon).", "the guest's own crystal, relaxed in r²SCAN, in our DFT code (1 atoms): 26 s on 8 vCPUs (AMD EPYC).", "the guest's own crystal, relaxed in r²SCAN+rVV10, in our DFT code (1 atoms): 19 s on 8 vCPUs (AMD EPYC).", "the guest's own crystal, relaxed in PBEsol, in our DFT code (1 atoms): 12 s on 8 vCPUs (AMD EPYC)."]}